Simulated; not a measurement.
{"formula": "Rb3TlF6", "space_group": "I4/mmm", "property": "spin–orbit splittings at the band edges", "method": {"name": "r²SCAN with spin–orbit coupling", "program": "dft", "known_error": "In our tests on 11 semiconductors with no atom heavier than tellurium, r²SCAN's split-off energies were typically 5% under the measured ones (in Carrier and Wei, arXiv:cond-mat/0403409), while its gaps are usually too narrow, and its spin splittings have had only one test against measurement (Sakano et al., arXiv:1205.3005)."}, "notes": ["The bands, and so the gap, were made self-consistent with spin–orbit coupling, with no atom moved.", "The crystal has an inversion, which with time reversal keeps every level twofold, so no band's spins are split.", "Coordinates of k are in the reciprocal axes of the conventional cell.", "The remaining notes are on the crystal's structure and ground state.", "A real form can lie above another if it is made at high pressure or temperature. DFT can also misrank two forms, as r²SCAN puts rutile above anatase, and hcp Co above bcc.", "The gap of a halide in r²SCAN is typically 25 to 35% too narrow, by our tests."], "structure": {"cell": {"a": 6.819, "c": 9.742}, "sites": [["Rb", "2a", 0, 0, 0], ["Rb", "4d", 0, 0.5, 0.25], ["Tl", "2b", 0, 0, 0.5], ["F", "4e", 0, 0, 0.269], ["F", "8j", 0.1876, 0.5, 0]], "relaxed_in": "r²SCAN", "starting_structure": "a calculated one from the Materials Project"}, "values": {"r²SCAN_gap_without_the_coupling_eV": 3.73, "r²SCAN_gap_with_the_coupling_eV": 3.71, "valence_top_at": "zone-boundary point k = (0.5, 0.5, 0)", "conduction_bottom_at": "Γ", "valence_spin_splitting_meV": 0, "valence_spin_splitting_coefficient_α_eV_Å": 0, "conduction_spin_splitting_meV": 0, "conduction_spin_splitting_coefficient_α_eV_Å": 0}, "ground_state": {"method": "r²SCAN", "program": "dft", "energy_above_hull_meV_per_atom": 103, "magnetic_order": "none"}, "notes_on_the_results": {"notes": ["Without the coupling, neither edge is a threefold level that lies clear of the other bands, so no split-off energy is given.", "The remaining notes are on the crystal's structure and ground state.", "The crystal lies 103 meV per atom above another structure of this formula, one built by analogy with a form of Rb₃TlCl₆, in space group P2_1/c."]}, "run_times": {"this_property": ["r²SCAN+SOC single point with band energies (10 atoms, 75 k-points, with a search for the band edges over many further k-points): 12 s on 16 vCPUs (AMD EPYC)."]}}